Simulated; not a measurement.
{"step": "Ir(EtCp)(chd)* → Ir(cyclo[CH2CHCHCHCHCH])(EtCp)* + H*", "covered_by": "CO*, 9 in the cell, or 5.6 a nm²", "abbreviations": {"EtCp": "ethylcyclopentadienyl, C7H9", "chd": "1,3-cyclohexadiene, C6H8"}, "face": "Ir(111)", "about": "Part of a network of reactions for the thermal atomic layer deposition of Ir on itself. The slab was cut from the crystal at rev-vdW-DF2's lattice (a = 3.859 Å), and is 11.1 Å thick, with its lowest 67% of atoms held. In rev-vdW-DF2's tests of this slab with Cl, CO and an adatom, a finer k-mesh than the energies' moved an energy of adsorption by up to 0.02 eV (1.0%), a wider cell (where the site was the same) by 0.05 eV (2.3%), and more held layers by 0.06 eV (2.9%), where the percentages are of those energies' mean size.", "method": "Plane-wave PAW DFT in our DFT code. rev-vdW-DF2 made the structures and vibrations, from starts that learned potentials proposed, and r²SCAN+rVV10, optB88-vdW and RPBE are single points on those structures. optB88-vdW is close kin to rev-vdW-DF2, so their agreement shows little. RPBE has no dispersion, so it binds large fragments too weakly, to the slab and to each other. A star marks what is adsorbed. Energies are electronic, with no zero-point energy unless they say so. PET-MAD ran with D3 dispersion. The slab is Ir150, with its lowest 100 atoms held, in a cell of 1.61 nm² by 32.5 Å, with a dipole correction. Its k-mesh is 2×2 shifted for structures and 3×3 shifted for energies, which are extrapolated from a Gaussian smearing of 0.2 eV. Each energy had a search for lower electronic states. rev-vdW-DF2's also tested for a magnet, and the other methods have spin only where it found one. In a bond or a structure the slab's atoms are marked (s) and the layer's (l), and z is from the slab's highest atom under the layer alone. Atoms count as bonded within 1.22 times the sum of their covalent radii plus 0.1 Å, and hollows of different stacking aren't told apart. Wavenumbers are with the slab held still, so by the reduced mass the stretch of a bond to one of its atoms is too low, by up to about half where that atom is much the lighter. The layer is held still too, so the stretch of a heavy atom's bond to one of its light atoms can be several times too low. The layer's copies are spectators, and whatever the equation names is added to them. Every structure has that same count, which stay whole on the slab but are arranged anew, and its energy is taken against the layer alone, as its own search arranged it, which needn't be the lowest way. What is added can squeeze the spectators into the rest of a small cell, which can cost more than on a wide face at this coverage. Only a metal atom that is added, bare or in a complex, may bond to spectators, and not if one of its ligands is their like. Any other bond to one counts as another species, and so as another step. Whether such a layer would form, or last at a process's temperature, isn't tested here. Each reactant and product is at its lowest found, in a cell of its own with the whole layer. But Ir(EtCp)(chd)* was sought by landing the free molecule, so a lower form may lie behind a barrier. A path may pass through such a form, and the values still count from the given one.", "the_layer_alone_in_rev-vdW-DF2": {"copies_by_their_bonds": {"C to 1 Ir": 9}}, "search": "The learned potential PET-MAD began 18 scans and 40 guesses with the bonds half made, tried tops in 64 further arrangements of the spectators, and refined the lowest. DFT tried 3 of its lowest paths, and a lower one may exist. Moves between sites, of the spectators too, are taken to be faster than the step.", "known_errors": ["Against 15 barriers of small molecules on Ru, Rh, Ir and NiAl, derived from measurements (three are those of functionals that match molecular beams, one of them RPBE), the mean absolute error was 0.41 eV (46% of the mean size) in rev-vdW-DF2, 0.50 (55%) in r²SCAN+rVV10, 0.35 (39%) in optB88-vdW and 0.16 (18%) in RPBE. On average rev-vdW-DF2 put the 7 from the gas 0.56 eV (77%) too low, the 5 splittings on the surface 0.29 eV (31%) too low and the 3 recombinations 0.28 eV (22%) too high. In rev-vdW-DF2, 29 differences between them of over 0.2 eV (0.87 on average) were 58% off, and 86% had the right sign. So rev-vdW-DF2 missed our pass mark (0.2 eV and 25%, with differences under 50% off and 85% right in sign). RPBE met it. Trends between faces are barely tested. No measured case had a halogen, a precursor or a large ligand, or was on Mo or a silicide.", "In all 26 whole reactions that were checked against tabulated enthalpies (of metal halides, carbonyls and RuO₄), all four methods put the way from the gaseous precursor to the film too far uphill, by a mean 1.6 to 1.9 eV a molecule (47% to 57% of the mean size). Their spread doesn't show this error, and how it's shared among the steps is unknown.", "That check is of clean faces. Among spectators only two values were checked, water's binding among O on Ru and CO's barrier to burning among O on Rh (with 0.44 of a layer, against the measured 0.5), and the mean absolute error was 0.18 eV (20% of the mean size) in rev-vdW-DF2, 0.33 (37%) in r²SCAN+rVV10, 0.18 (21%) in optB88-vdW and 0.27 (30%) in RPBE. These are too few for a pass.", "A lower arrangement may exist. A fragment that is no step's reactant has seldom had such a start.", "Of 161 random states and tops on covered faces, a search twice as long from another seed found one lower by over 0.1 eV for 29 (18%), by 1.12 eV at most, and only a higher one for 25. It found one for 1 of the 2 that had none.", "In 14 random cases with no spin in the narrower cells, VASP's r²SCAN+rVV10 gave the saddles' heights over their two ends within 0.008 eV of this program's on average (1.0% of their mean size), and 0.04 eV at worst."], "outcome": "The top is a saddle that was converged on DFT's forces, with a negative curvature along its mode. DFT relaxations from its two sides gave the structures before and after it. Those could stop at 0.05 eV/Å, so either may be a shelf and no true minimum.", "top_above_the_reactants_eV": {"covered": {"rev-vdW-DF2": 0.58, "r²SCAN+rVV10": 0.64, "optB88-vdW": 0.7, "RPBE": 0.71, "range": "0.13 eV, 20% of their mean size (0.12 eV without RPBE)"}, "clean": {"rev-vdW-DF2": 0.52, "r²SCAN+rVV10": 0.67, "optB88-vdW": 0.51, "RPBE": 0.06}}, "top_above_the_free_molecule_eV": {"covered": {"rev-vdW-DF2": -0.63, "r²SCAN+rVV10": -0.9, "optB88-vdW": -0.72, "RPBE": 1.58, "range": "2.48 eV, 259% of their mean size (0.27 eV without RPBE)", "signs": "differ, but only by RPBE's"}, "clean": {"rev-vdW-DF2": -0.77, "r²SCAN+rVV10": -1.04, "optB88-vdW": -0.88, "RPBE": 0.61}}, "rise_of_the_top_from_the_clean_face_eV": {"rev-vdW-DF2": 0.14, "r²SCAN+rVV10": 0.14, "optB88-vdW": 0.16, "RPBE": 0.97, "range": "0.83 eV, 235% of their mean size (0.02 eV without RPBE)", "signs": "agree"}, "rates": {"about": "By transition-state theory, at kT/h over the highest in free energy of the top and the two sides, with no tunnelling, diffusion or count of equivalent paths. Where two fragments meet, a constant is per site, and is to be multiplied by both coverages. The adsorbate's atoms vibrate harmonically on a rigid slab, with imaginary modes and those under 50 cm⁻¹ raised to that, which understates the entropy of what is loosely bound. They leave out the layer's own vibrations and the entropy of its arrangements. The products apart have no energy here, so no rise to them is counted.", "°C": [200, 300, 400], "forward": {"rev-vdW-DF2_zero_point_change_to_the_top_eV": -0.14, "rev-vdW-DF2_prefactor_over_the_top_at_300_°C_per_s": "2.9e+12", "log10_rate_constant_per_s": {"rev-vdW-DF2": [7.7, 8.6, 9.2], "r²SCAN+rVV10": [7.0, 8.0, 8.7], "optB88-vdW": [6.4, 7.5, 8.2], "RPBE": [6.3, 7.4, 8.2], "range": [1.4, 1.2, 1.0], "range_without_RPBE": [1.3, 1.1, 1.0]}}, "from_the_gas": {"about": "Of an ideal gas that is trapped at every collision, and then either leaves or takes this step, on 15 sites a nm². It assumes a free way to where the path begins, which may be a ready hole in the layer, so the real chance may be orders of magnitude lower.", "collisions_per_site_and_s_at_10_Pa": [4200.0, 3800.0, 3500.0], "log10_chance_per_collision_if_the_way_in_is_free": {"rev-vdW-DF2": [0.0, -0.1, -0.3], "r²SCAN+rVV10": [0.0, 0.0, 0.0], "optB88-vdW": [0.0, 0.0, -0.1], "RPBE": [-21.5, -18.6, -16.5], "range": [21.5, 18.6, 16.5], "range_without_RPBE": [0.0, 0.1, 0.3]}}}, "in_rev-vdW-DF2": {"apart": {"Ir(EtCp)(chd)*": "C to 1 Ir", "H*": "H to 1 Ir"}, "along_the_path": {"before": {"eV_against_the_top_on_the_structures_mesh": -0.18, "parting_C27–H29_Å": 1.17, "bonded": "no bond to the slab"}, "top": {"eV_against_the_top_on_the_structures_mesh": 0.0, "parting_C27–H29_Å": 1.52, "bonded": "H to 1 Ir"}, "after": {"eV_against_the_top_on_the_structures_mesh": -0.44, "parting_C27–H29_Å": 2.54, "bonded": "H to 1 Ir"}}, "at_the_top": {"bonds_to_the_slab_Å": {"H29–Ir(s)": [1.71]}, "own_bonds_Å": {"C2–C6": 1.53, "Ir1–C9": 2.25, "C6–C9": 1.5, "Ir1–C10": 2.21, "C9–C10": 1.44, "Ir1–C12": 2.2, "C10–C12": 1.44, "Ir1–C14": 2.21, "C12–C14": 1.43, "Ir1–C16": 2.2, "C9–C16": 1.44, "C14–C16": 1.44, "Ir1–C18": 2.17, "Ir1–C20": 2.16, "C18–C20": 1.43, "Ir1–C22": 2.2, "C20–C22": 1.43, "C22–C24": 1.5, "C24–C27": 1.52, "Ir1–C30": 2.17, "C18–C30": 1.44, "C27–C30": 1.44}, "bader_charge_e": 0.68, "bader_charges_e": {"Ir1": 0.56, "C2": 0.04, "C6": 0.07, "C9": -0.05, "C10": -0.1, "C12": -0.09, "C14": -0.09, "C16": -0.1, "C18": -0.1, "C20": -0.08, "C22": -0.08, "C24": 0.06, "C27": -0.04, "C30": -0.09}, "work_function_eV": {"the_layer_alone": 6.1, "with_it": 4.3}, "wavenumbers_cm-1": "546i 23 30 35 47 54 61 89 103 130 155 167 223 247 265 338 343 360 382 395 425 437 495 561 566 580 585 619 668 718 753 766 812 815 825 838 860 871 883 890 891 906 919 935 960 970 988 1002 1007 1030 1043 1045 1059 1073 1113 1123 1153 1188 1206 1249 1279 1295 1297 1336 1354 1362 1367 1369 1375 1379 1409 1423 1425 1441 1450 1454 1496 2498 2918 2952 2978 2997 3011 3035 3072 3075 3081 3091 3103 3134 3144 3153 3161", "to_the_nearest_spectators_Å": ["H28–O(l) 2.60", "H28–O(l) 2.63", "H19–O(l) 2.68"], "structure_Å": "Ir1 0.00 0.00 4.86; C2 -3.54 1.51 5.21; H3 -3.29 0.86 4.36; H4 -4.31 2.22 4.87; H5 -3.98 0.89 6.01; C6 -2.31 2.27 5.70; H7 -2.59 2.92 6.55; H8 -1.95 2.95 4.91; C9 -1.17 1.41 6.16; C10 -1.24 0.07 6.68; H11 -2.14 -0.52 6.81; C12 0.09 -0.37 7.02; H13 0.36 -1.33 7.45; C14 1.00 0.69 6.70; H15 2.08 0.68 6.84; C16 0.22 1.77 6.14; H17 0.61 2.71 5.77; C18 -0.73 0.13 2.82; H19 -1.57 0.78 2.57; C20 -0.93 -1.20 3.32; H21 -1.94 -1.59 3.46; C22 0.24 -1.90 3.77; H23 0.08 -2.84 4.30; C24 1.52 -1.71 3.02; H25 2.37 -2.21 3.52; H26 1.46 -2.17 1.99; C27 1.76 -0.22 2.92; H28 2.68 0.20 3.34; H29 2.32 -0.09 1.51; C30 0.61 0.65 2.89; H31 0.76 1.72 2.73; Ir(s) 2.54 -0.02 -0.18; O(l) 3.58 2.62 2.97; O(l) 5.18 -0.52 2.95; O(l) -2.85 3.12 2.39"}}, "notes": ["In RPBE the reactant lies above the free molecule at this structure, so barriers and rates from that state mean little there."], "doubts": ["The barrier to getting through the layer from the gas has no estimate here, and may be what limits this step."], "run_times": ["a search for a fragment's layers with the learned potential PET-MAD (212 atoms): 5,103 s on 16 vCPUs (AMD EPYC).", "anneals by molecular dynamics, and relaxations with a learned potential, and not DFT (168 atoms): 141 s on one shared H100.", "relaxations with a learned potential, and not DFT (168 atoms): 1 s on one shared H100.", "rev-vdW-DF2 relaxation of a slab in our DFT code, 4 runs (168 atoms): 200 to 463 s each on 16 vCPUs (AMD EPYC, Intel Xeon).", "a run of our DFT code that needed more memory, 3 runs (168 to 199 atoms): 357 to 1,001 s each on 16 vCPUs (Intel Xeon).", "rev-vdW-DF2 single point on a slab in our DFT code, with a search for lower electronic states, 3 runs (168 to 199 atoms): 722 to 1,662 s each on 32 vCPUs (AMD EPYC, Intel Xeon).", "a search for a fragment's poses with the learned potential PET-MAD (181 atoms): 1,815 s on 16 vCPUs (AMD EPYC).", "a search for a step's saddles with the learned potential PET-MAD, 2 runs (181 to 199 atoms): 3,012 to 4,017 s each on 16 vCPUs (AMD EPYC).", "a search for a fragment's poses among spectators with the learned potential PET-MAD (199 atoms): 945 s on 16 vCPUs (AMD EPYC).", "rev-vdW-DF2 search for a saddle and its ends in our DFT code, with the learned potential PET-MAD choosing the steps (199 atoms): 14,847 s on 16 vCPUs (Intel Xeon).", "r²SCAN+rVV10 single point on a slab in our DFT code, with a search for lower electronic states, 2 runs (168 to 199 atoms): 895 to 1,078 s each on 16 vCPUs (AMD EPYC).", "optB88-vdW single point on a slab in our DFT code, with a search for lower electronic states, 2 runs (168 to 199 atoms): 353 to 426 s each on 16 vCPUs (Intel Xeon).", "RPBE single point on a slab in our DFT code, with a search for lower electronic states, 2 runs (168 to 199 atoms): 244 to 275 s each on 16 vCPUs (AMD EPYC).", "rev-vdW-DF2 single point on a slab in our DFT code, with a search for lower electronic states (168 atoms): 229 s on 16 vCPUs (Intel Xeon).", "rev-vdW-DF2 force constants of an adsorbate by finite differences in our DFT code, 6 runs (199 atoms): 2,686 to 5,422 s each on 16 vCPUs (Intel Xeon)."]}